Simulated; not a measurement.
{"formula": "Ag3(PF6)Br2", "space_group": "C2/m", "property": "orbital make-up of the electronic states", "method": {"name": "r²SCAN, with Löwdin's projections of the states", "program": "our DFT code", "known_error": "In our tests on 61 crystals, our DFT code and VASP agreed within 0.05 eV on a centre and 1 point on a share nine times in ten, but another choice of orbitals often changes a share by 10 to 60% of itself, and typically moves a centre by 0.1 eV, or by 0.3 for an early metal's d and 0.7 for a metal's p."}, "notes": ["Our DFT code projects the states on free atoms' orbitals, made orthogonal by Löwdin's method, and our own script averages over energy, so counts and shares are approximate.", "A shell's centre is the mean energy of the middle 80% of its filled states, over all its element's atoms, and its marks are the means around their 10% and 90% points. Its count includes its share of the bonds, so a formally empty shell has one too.", "What a shell has below the lowest energy that is counted, as in the 2s bands of N, O and F, is left out, so its count can be short.", "Energies are from the valence-band top, and states are counted down to −12 eV. A shell may have gaps between its marks, so its centre is a mean and needn't be a level. Weight in a distant band can pull a mark far out, and the centre too.", "The shares of the highest filled and the lowest empty state are means over any states that are degenerate with them. Those within 0.3 eV can differ, since a flatter band nearby can outweigh that state.", "These states are calculated without spin–orbit coupling, which would split Br 4p.", "The remaining notes are on the crystal's structure and ground state.", "r²SCAN puts Cu's and Ag's filled d levels too high, so such a compound's gap is typically 1 to 2 eV too narrow, and can close."], "caution": "Some of these results are doubtful; see the notes after them.", "values": {"filled_shells": {"Ag 4d": {"electrons_per_atom": 9.9, "centre_eV": -2.16, "lower_mark_eV": -3.7, "upper_mark_eV": -1.1}, "P 3p": {"electrons_per_atom": 0.8, "centre_eV": -8.42, "lower_mark_eV": -8.5, "upper_mark_eV": -7.8}, "Br 4p": {"electrons_per_atom": 5.5, "centre_eV": -2.78, "lower_mark_eV": -4.6, "upper_mark_eV": -0.6}, "F 2p": {"electrons_per_atom": 5.6, "centre_eV": -5.34, "lower_mark_eV": -8.6, "upper_mark_eV": -3.4}}, "shares_within_0.3_eV_of_the_valence_band_top_percent": {"Ag 4d": 46, "Br 4p": 44, "F 2p": 1, "the rest": 8}, "shares_within_0.3_eV_of_the_conduction_band_bottom_percent": {"Br 4p": 8, "Ag 4d": 5, "F 2p": 1, "the rest": 86}, "shares_of_the_highest_filled_state_percent": {"Br 4p": 48, "Ag 4d": 45, "F 2p": 1, "the rest": 6}, "shares_of_the_lowest_empty_state_percent": {"Br 4p": 6, "Ag 4d": 6, "the rest": 87}}, "structure": {"cell": {"a": 13.484, "b": 6.785, "c": 4.58, "beta": 92.04}, "sites": [["Ag", "2a", 0, 0, 0], ["Ag", "4f", 0.25, 0.25, 0.5], ["P", "2d", 0, 0.5, 0.5], ["Br", "4i", 0.1894, 0, 0.1037], ["F", "4i", 0.4087, 0, 0.7182], ["F", "8j", 0.0554, 0.3306, 0.695]], "relaxed_in": "r²SCAN", "starting_structure": "a calculated one from the Alexandria database"}, "ground_state": {"method": "r²SCAN", "program": "our DFT code", "energy_above_hull_meV_per_atom": 0, "magnetic_order": "none"}, "notes_on_the_results": {"notes": ["The rest of the states lies in shells that aren't named, such as most elements' outer s, or in no orbital, as between the atoms. At the conduction-band bottom it is so large that the named shells are a poor description. Most metals' empty p shells aren't projected on, so their neighbours' counts and shares take in part of that weight."]}, "run_times": {"this_property": ["Our DFT code, r²SCAN single point with density of states (12 atoms, 96 k-points, 972-point k-mesh for the density of states): 40 s on 16 vCPUs (Intel Xeon)."]}}